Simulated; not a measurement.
{"formula": "C20H17N3", "space_group": "P2_1", "property": "Bader charges", "method": {"name": "r²SCAN+rVV10, with Bader's analysis of the density", "program": "our DFT code", "known_error": "In our tests on over 100 crystals, our DFT code's and VASP's mean charges of an element differed by 0.01 e in the median, and by about 0.3 e at most, in perchlorates, where our DFT code's match a calculation with all the electrons."}, "notes": ["Sites are numbered by element in the order of the structure's list, and are given only where an element's atoms differ by 0.05 e or more.", "A Bader charge is not an oxidation state: in a salt it's usually smaller, and in an alloy it also counts how the atoms share the space.", "Our own script averages the atoms' charges, and gives any maximum of the density on a bond between two like atoms of a non-metal or metalloid to those atoms."], "caution": "The crystal's structure or ground state is in some doubt; see the notes after the results.", "structure": {"cell": {"a": 10.008, "b": 6.862, "c": 10.301, "beta": 91.29}, "sites": [["C", "2a", 0.0117, 0, 0.2679], ["C", "2a", 0.0112, 0.0401, 0.5063], ["C", "2a", 0.0186, 0.9892, 0.7472], ["C", "2a", 0.0808, 0.0497, 0.3855], ["C", "2a", 0.0827, 0.993, 0.1517], ["C", "2a", 0.0795, 0.0167, 0.6262], ["C", "2a", 0.1329, 0.5457, 0.5038], ["C", "2a", 0.192, 0.4052, 0.8548], ["C", "2a", 0.1973, 0.4949, 0.6239], ["C", "2a", 0.2159, 0.0423, 0.1501], ["C", "2a", 0.214, 0.5982, 0.399], ["C", "2a", 0.2157, 0.1076, 0.3781], ["C", "2a", 0.2192, 0.9958, 0.6451], ["C", "2a", 0.2412, 0.5859, 0.9278], ["C", "2a", 0.2828, 0.105, 0.2631], ["C", "2a", 0.3253, 0.5371, 0.0487], ["C", "2a", 0.3378, 0.4796, 0.6291], ["C", "2a", 0.351, 0.5869, 0.4072], ["C", "2a", 0.4126, 0.5215, 0.5222], ["C", "2a", 0.4501, 0.4195, 0.0193], ["H", "2a", 0.033, 0.9575, 0.0608], ["H", "2a", 0.1238, 0.3204, 0.9134], ["H", "2a", 0.1544, 0.6726, 0.9545], ["H", "2a", 0.1678, 0.6518, 0.3102], ["H", "2a", 0.2666, 0.0378, 0.0582], ["H", "2a", 0.2666, 0.1622, 0.4641], ["H", "2a", 0.264, 0.458, 0.1177], ["H", "2a", 0.2731, 0.3068, 0.8309], ["H", "2a", 0.2997, 0.6756, 0.8617], ["H", "2a", 0.3538, 0.6742, 0.0961], ["H", "2a", 0.3853, 0.1563, 0.2605], ["H", "2a", 0.389, 0.437, 0.718], ["H", "2a", 0.4113, 0.6263, 0.3253], ["H", "2a", 0.4253, 0.2713, 0.9888], ["H", "2a", 0.4828, 0.9092, 0.8957], ["H", "2a", 0.4798, 0.0058, 0.4723], ["H", "2a", 0.5056, 0.4862, 0.9405], ["N", "2a", 0.0183, 0.4636, 0.1481], ["N", "2a", 0.123, 0.4583, 0.7323], ["N", "2a", 0.331, 0.9769, 0.6757]], "relaxed_in": "r²SCAN+rVV10", "starting_structure": "a measured one from the Crystallography Open Database"}, "values": {"mean_charges_e": {"C": 0.16, "H": 0.04, "N": -1.29}, "charges_of_unlike_sites_e": {"C1": 0.43, "C2": 0.03, "C3": 0.92, "C4": 0.01, "C5": -0.01, "C6": 0.19, "C7": 0.0, "C8": 0.32, "C9": 0.43, "C10": -0.03, "C11": -0.03, "C12": -0.03, "C13": 0.92, "C14": 0.02, "C15": -0.02, "C16": 0.03, "C17": -0.01, "C18": -0.01, "C19": -0.02, "C20": -0.03, "H1": 0.12, "H2": 0.07, "H3": 0.03, "H4": 0.08, "H5": 0.05, "H6": 0.08, "H7": 0.03, "H8": 0.04, "H9": 0.01, "H10": -0.01, "H11": 0.06, "H12": 0.06, "H13": 0.07, "H14": -0.01, "H15": 0.03, "H16": 0.08, "H17": -0.02}, "mean_basin_volumes_Å3": {"C": 9.6, "H": 6.2, "N": 17.8}}, "ground_state": {"method": "r²SCAN+rVV10", "program": "our DFT code", "energy_above_hull_meV_per_atom": 197, "magnetic_order": "none"}, "notes_on_the_results": {"notes": ["The remaining notes are on the crystal's structure and ground state.", "In our tests on crystals of molecules, so narrow a gap in r²SCAN+rVV10 was typically 25 to 40% narrower than HSE06's, which may itself be too narrow."]}, "run_times": {"this_property": ["Our DFT code, r²SCAN+rVV10 single point with Bader charges (80 atoms, 54 k-points): 88 s on 16 vCPUs (Intel Xeon)."]}}